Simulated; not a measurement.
{"property": "core-level binding energies and their shifts (XPS)", "surface": "bare RuAl(110)", "species": "WOCl4 (tetrachlorooxotungsten), adsorbed whole. Its W is bonded to 2 Ru of the surface; 2 of its Cl are each bonded to 1 Ru of the surface; 1 of its Cl is bonded to 1 Al and 1 Ru of the surface; its O is bonded to 1 Al and 1 Ru of the surface.", "structure_from": "r²SCAN+rVV10 in our DFT code relaxed it, after a search with a learned potential. It's the lowest structure found in which the adsorbate stays whole, but the search also met a lower product of a reaction. In that functional it lies at -3.54 eV from the clean slab and the free adsorbate.", "series": ["Core levels after adsorption of compounds of W on bare RuAl(110), changing the ligands", "Core levels after adsorption of WOCl4 on bare silicides and aluminides, changing the compound"], "slab": "The slab was cut from the bulk crystal, with 4 atomic layers. The lowest 2 are held at the bulk's places. Here its cell has 32 Ru, 32 Al, W, O and 4 Cl in all, on 1.00 nm², which makes 1.00 of the added species per nm².", "definition": "A binding energy is the energy that takes one electron out of that atom's core shell, with the other electrons relaxed and the nuclei held, as in the main line of an X-ray photoelectron spectrum (XPS). It counts from the Fermi level. For a shift from a gas, the clean face's work function is added. A shift is this line less the other, so that a positive one is a higher binding energy. Its initial-state part is the change in the depth of the shell's Kohn–Sham level without a hole, and its final-state part is the rest, which is negative where the hole is better screened. Satellites, multiplets and vibrations are left out.", "method": "Plane-wave PAW DFT in VASP 6.6.1, in r²SCAN, RPBE and PBEsol, all on that one structure, with a cutoff of 450 eV, real-space projectors, Gaussian smearing of 0.15 eV, a Γ-centred 3×3 mesh, and the Coulomb kernel cut off across the vacuum. The PAW files are Ru, Al_GW, W_sv_GW, O and Cl_GW. Each energy is the difference of two self-consistent total energies, with and without the hole (ΔSCF). The hole is spherical and has no spin, and the rest of the core is frozen. The runs have no spin. The electron goes to the Fermi level. Our own classical correction, for a charge and its mirror image with the calculated dipole, takes out the repulsion of the hole's periodic images. Charges are Bader's, from critic2, and count the hole's own. They're only a rough guide to a shift, since a hole makes its atom's basin swell, and the border between two atoms of one element moves easily. So a species' gain of Bader electrons overstates what the hole draws from the slab, most of all where its atom is bonded to the surface. A bond here is a distance within about 0.4 Å of the sum of two covalent radii.", "scale": "The calculation gives only differences, so each functional is made to match one measured line of each element, which no shift depends on: W 4f7/2 at 31.4 eV from the Fermi level in tungsten (as given by the X-Ray Data Booklet); Cl 2p3/2 at 207.39 eV in HCl gas (as given by Beach, 1985); O 1s at 539.9 eV in H2O gas (as given by Ozaki et al., 2016); Ru 3d5/2 at 280 eV from the Fermi level in ruthenium (as given by the X-Ray Data Booklet); Al 2p3/2 at 72.7 eV from the Fermi level in aluminium (as given by Preobrajenski et al., 2021).", "known_errors": "Our lab check was on faces of metals, clean and with atoms or small molecules. r²SCAN missed 19 measured shifts of the substrate's own top atoms by 0.07 eV on average, or 20% of their mean size (RPBE by 0.06 eV and PBEsol by 0.06 eV), and by 0.1 at most, and had the right sign in 15 of the 15 of 0.2 eV or more. It missed 34 binding energies by 0.20 eV on average, or 0.05% (RPBE by 0.26 eV and PBEsol by 0.27 eV), and by 0.7 at most. In a change of those from one species or surface to another it missed by 0.29 eV, or 23% of the changes' mean size. That met our own marks. It had no case like this one, with such a species on this sort of substrate, so these values' errors may be larger. A transition metal's own line in a compound is less sure: r²SCAN missed 6 measured shifts of Ti, Cr, Fe and Co between gases by 0.45 eV on average, or 18% (HSE06 by 0.30 eV). The scale of W, Ru and Al is set in a metallic crystal, and carries over to other materials less well. On such scales r²SCAN's binding energies of gases were off from measurements by -0.1 to +0.1 eV for Sn, -1.2 to -0.3 eV for Ti, -1.1 to -0.3 eV for Cr, +0.3 to +0.4 eV for Fe and +0.2 to +0.9 eV for Co (at most 0.3%), and no other element was tested. A distance between such a line and another element's has that error too, and shifts between like compounds should be surer. On the molecules by which we chose the PAW files, r²SCAN's shifts differed on average from those of all-electron PySCF, whose whole core relaxes, by 0.07 eV for W (1%; 4 molecules; 0.03 eV in the final-state part alone), 0.09 eV for Cl (3%; 7 molecules; 0.03 eV in the final-state part alone), 0.03 eV for O (2%; 8 molecules; 0.05 eV in the final-state part alone), 0.34 eV for Ru (5%; 3 molecules; 0.07 eV in the final-state part alone) and 0.15 eV for Al (6%; 6 molecules; 0.09 eV in the final-state part alone). In tests on Al, Cu or Ru, a line moved by 0.02 eV on average and 0.07 at most with the holes twice as far apart, at the same coverage (6 holes, in PBEsol); by 0.01 eV on average and 0.02 at most with a finer k-mesh (6 holes, in PBEsol); by 0.04 eV on average and 0.14 at most with a cutoff of 600 eV and exact projectors (6 holes, in r²SCAN). At the top of a tall species the holes' distance moved one by 0.11 eV. No thicker slab of a metal was tested. No shift of a surface species from a free molecule was checked against measurements, and such a one also has the error of the face's vacuum level. The lines are for this coverage, and include the field of the species in the other cells. In three PBEsol tests outside metals, a quarter of the coverage moved a line by 0.14 to 0.37 eV, or 14 to 27% of the species' change to the vacuum level. A line also depends on its structure: bonds 0.02 Å shorter moved one molecule's Hf 4f by 0.22 eV.", "not_calculated": "The lines of 1 further sort of atom in or beside the species.", "substrate": {"about": "Its own lines are of a hole in a supercell of 128 atoms of the bulk crystal, at the slab's calculated lattice. The scales' crystals have lattices of their own, so even a pure metal's line can differ a little from the one that sets its scale.", "binding_energy_eV": {"Ru 3d5/2": {"r²SCAN": 278.67, "RPBE": 278.71, "PBEsol": 278.68}, "Al 2p3/2": {"r²SCAN": 71.62, "RPBE": 71.71, "PBEsol": 71.67}}, "clean_face's_work_function_eV": {"r²SCAN": 4.75, "RPBE": 4.58, "PBEsol": 4.8}, "work_function_with_the_species_in_r²SCAN_eV": 5.39}, "lines": [{"line": "W 4f7/2", "atom": "W1", "which_is": "W in WOCl4, bonded to O and 4 Cl, and to 2 Ru of the surface", "atoms_like_it_with_itself": 1, "bond_lengths_ang": {"O": [1.8], "Cl": [2.32, 2.33, 2.42, 2.68], "surface Ru": [2.67, 2.91]}, "height_over_the_clean_face's_outermost_heavy_atom_ang": 2.2, "binding_energy_eV": {"r²SCAN": 32.92, "RPBE": 32.8, "PBEsol": 32.77}, "shifts": [{"from": "free WOCl4's W bonded to O and 4 Cl", "eV": {"r²SCAN": -5.22, "RPBE": -5.03, "PBEsol": -4.84}, "initial-state_part_in_r²SCAN_eV": -1.83, "final-state_part_in_r²SCAN_eV": -3.39}], "in_r²SCAN": {"bader_charge_without_and_with_the_hole_e": [1.84, 1.4], "species'_gain_of_bader_electrons_with_the_hole": 1.2, "correction_for_the_hole's_images_already_included_eV": 0.0}}, {"line": "Cl 2p3/2", "atom": "Cl2", "which_is": "Cl in WOCl4, bonded to W, and to Al and Ru of the surface", "atoms_like_it_with_itself": 1, "bond_lengths_ang": {"W": [2.68], "surface Al": [2.5], "surface Ru": [2.54]}, "height_over_the_clean_face's_outermost_heavy_atom_ang": 2.2, "binding_energy_eV": {"r²SCAN": 198.51, "RPBE": 198.58, "PBEsol": 198.64}, "shifts": [{"from": "free WOCl4's Cl bonded to W", "eV": {"r²SCAN": -2.75, "RPBE": -2.74, "PBEsol": -2.58}, "initial-state_part_in_r²SCAN_eV": -0.27, "final-state_part_in_r²SCAN_eV": -2.48}], "in_r²SCAN": {"bader_charge_without_and_with_the_hole_e": [-0.65, -0.08], "species'_gain_of_bader_electrons_with_the_hole": 0.59, "correction_for_the_hole's_images_already_included_eV": -0.01}}, {"line": "O 1s", "atom": "O3", "which_is": "O in WOCl4, bonded to W, and to Al and Ru of the surface", "atoms_like_it_with_itself": 1, "bond_lengths_ang": {"W": [1.8], "surface Al": [1.99], "surface Ru": [2.28]}, "height_over_the_clean_face's_outermost_heavy_atom_ang": 1.6, "binding_energy_eV": {"r²SCAN": 530.79, "RPBE": 530.81, "PBEsol": 531.01}, "shifts": [{"from": "free WOCl4's O bonded to W", "eV": {"r²SCAN": -3.31, "RPBE": -3.27, "PBEsol": -3.06}, "initial-state_part_in_r²SCAN_eV": -0.66, "final-state_part_in_r²SCAN_eV": -2.65}], "in_r²SCAN": {"bader_charge_without_and_with_the_hole_e": [-1.13, -0.77], "species'_gain_of_bader_electrons_with_the_hole": 0.81, "correction_for_the_hole's_images_already_included_eV": 0.0}}, {"line": "Cl 2p3/2", "atom": "Cl4", "which_is": "Cl in WOCl4, bonded to W, and to Ru of the surface", "atoms_like_it_with_itself": 1, "bond_lengths_ang": {"W": [2.42], "surface Ru": [2.44]}, "height_over_the_clean_face's_outermost_heavy_atom_ang": 2.6, "binding_energy_eV": {"r²SCAN": 198.59, "RPBE": 198.64, "PBEsol": 198.69}, "shifts": [{"from": "free WOCl4's Cl bonded to W", "eV": {"r²SCAN": -2.67, "RPBE": -2.68, "PBEsol": -2.53}, "initial-state_part_in_r²SCAN_eV": -0.2, "final-state_part_in_r²SCAN_eV": -2.47}], "in_r²SCAN": {"bader_charge_without_and_with_the_hole_e": [-0.53, -0.03], "species'_gain_of_bader_electrons_with_the_hole": 0.69, "correction_for_the_hole's_images_already_included_eV": -0.01}}, {"line": "Cl 2p3/2", "atom": "Cl5", "which_is": "Cl in WOCl4, bonded to W, and to Ru of the surface", "atoms_like_it_with_itself": 1, "bond_lengths_ang": {"W": [2.32], "surface Ru": [2.41]}, "height_over_the_clean_face's_outermost_heavy_atom_ang": 2.6, "binding_energy_eV": {"r²SCAN": 199.19, "RPBE": 199.25, "PBEsol": 199.29}, "shifts": [{"from": "free WOCl4's Cl bonded to W", "eV": {"r²SCAN": -2.07, "RPBE": -2.07, "PBEsol": -1.93}, "initial-state_part_in_r²SCAN_eV": 0.41, "final-state_part_in_r²SCAN_eV": -2.48}], "in_r²SCAN": {"bader_charge_without_and_with_the_hole_e": [-0.47, -0.01], "species'_gain_of_bader_electrons_with_the_hole": 0.72, "correction_for_the_hole's_images_already_included_eV": -0.01}}, {"line": "Cl 2p3/2", "atom": "Cl6", "which_is": "Cl in WOCl4, bonded to W", "atoms_like_it_with_itself": 1, "bond_lengths_ang": {"W": [2.33]}, "height_over_the_clean_face's_outermost_heavy_atom_ang": 4.5, "doubt": "The hole draws much of an electron from the slab, although it lies over 4 Å above the surface. That state may be weak in a spectrum, whose main line would then lie higher.", "binding_energy_eV": {"r²SCAN": 197.87, "RPBE": 197.99, "PBEsol": 198.01}, "shifts": [{"from": "free WOCl4's Cl bonded to W", "eV": {"r²SCAN": -3.39, "RPBE": -3.33, "PBEsol": -3.2}, "initial-state_part_in_r²SCAN_eV": -1.36, "final-state_part_in_r²SCAN_eV": -2.03}], "in_r²SCAN": {"bader_charge_without_and_with_the_hole_e": [-0.52, 0.03], "species'_gain_of_bader_electrons_with_the_hole": 0.88, "correction_for_the_hole's_images_already_included_eV": -0.12}}, {"line": "Ru 3d5/2", "atom": "Ru7", "which_is": "surface Ru bonded to 6 Al and 4 Ru, and to Cl and W of the species", "atoms_like_it_with_itself": 2, "bond_lengths_ang": {"Al": [2.54, 2.58, 2.62, 2.67, 2.68, 2.71], "Ru": [2.92, 2.99, 3.05, 3.13], "species Cl": [2.41], "species W": [2.91]}, "height_over_the_clean_face's_outermost_heavy_atom_ang": 0.2, "binding_energy_eV": {"r²SCAN": 278.94, "RPBE": 278.96, "PBEsol": 278.95}, "shifts": [{"from": "the substrate's own line", "eV": {"r²SCAN": 0.27, "RPBE": 0.25, "PBEsol": 0.26}, "initial-state_part_in_r²SCAN_eV": 0.37, "final-state_part_in_r²SCAN_eV": -0.1}], "in_r²SCAN": {"bader_charge_without_and_with_the_hole_e": [-1.36, -1.28], "range_of_the_like_atoms'_initial-state_shifts_from_this_one_eV": [0.0, 0.2], "correction_for_the_hole's_images_already_included_eV": 0.0}}, {"line": "Al 2p3/2", "atom": "Al8", "which_is": "surface Al bonded to 6 Ru and 4 Al, and to O of the species", "atoms_like_it_with_itself": 1, "bond_lengths_ang": {"Ru": [2.41, 2.42, 2.54, 2.58, 2.67, 2.68], "Al": [2.79, 2.82, 3.01, 3.01], "species O": [1.99]}, "height_over_the_clean_face's_outermost_heavy_atom_ang": -0.2, "binding_energy_eV": {"r²SCAN": 72.06, "RPBE": 72.13, "PBEsol": 72.08}, "shifts": [{"from": "the substrate's own line", "eV": {"r²SCAN": 0.44, "RPBE": 0.42, "PBEsol": 0.41}, "initial-state_part_in_r²SCAN_eV": 0.47, "final-state_part_in_r²SCAN_eV": -0.03}], "in_r²SCAN": {"bader_charge_without_and_with_the_hole_e": [2.05, 0.75], "correction_for_the_hole's_images_already_included_eV": 0.0}}, {"line": "Ru 3d5/2", "atom": "Ru9", "which_is": "surface Ru bonded to 6 Al and 4 Ru, and to Cl of the species", "atoms_like_it_with_itself": 1, "bond_lengths_ang": {"Al": [2.48, 2.56, 2.57, 2.61, 2.62, 2.68], "Ru": [2.97, 2.97, 2.98, 3.03], "species Cl": [2.54]}, "height_over_the_clean_face's_outermost_heavy_atom_ang": 0.0, "binding_energy_eV": {"r²SCAN": 278.55, "RPBE": 278.6, "PBEsol": 278.6}, "shifts": [{"from": "the substrate's own line", "eV": {"r²SCAN": -0.11, "RPBE": -0.11, "PBEsol": -0.09}, "initial-state_part_in_r²SCAN_eV": -0.02, "final-state_part_in_r²SCAN_eV": -0.09}], "in_r²SCAN": {"bader_charge_without_and_with_the_hole_e": [-1.51, -1.39], "correction_for_the_hole's_images_already_included_eV": 0.0}}, {"line": "Ru 3d5/2", "atom": "Ru10", "which_is": "surface Ru bonded to 6 Al and 4 Ru, and to O of the species", "atoms_like_it_with_itself": 1, "bond_lengths_ang": {"Al": [2.54, 2.56, 2.56, 2.58, 2.63, 2.64], "Ru": [2.98, 3.03, 3.03, 3.08], "species O": [2.28]}, "height_over_the_clean_face's_outermost_heavy_atom_ang": 0.1, "binding_energy_eV": {"r²SCAN": 278.7, "RPBE": 278.72, "PBEsol": 278.73}, "shifts": [{"from": "the substrate's own line", "eV": {"r²SCAN": 0.03, "RPBE": 0.02, "PBEsol": 0.04}, "initial-state_part_in_r²SCAN_eV": 0.16, "final-state_part_in_r²SCAN_eV": -0.13}], "in_r²SCAN": {"bader_charge_without_and_with_the_hole_e": [-1.47, -1.34], "correction_for_the_hole's_images_already_included_eV": 0.0}}], "agreement_of_the_functionals": {"shifts_whose_sign_they_agree_on": 8, "shifts_whose_sign_they_disagree_on": 0, "other_shifts_within_0.1_eV_of_zero_in_one_or_more": 2, "their_mean_span": "0.14 eV, or 7% of the shifts' mean size"}, "clean_face's_top_atoms'_binding_energies_in_r²SCAN_eV": ["Ru bonded to 6 Al and 4 Ru, 0.0 Å deep: 278.53", "Al bonded to 6 Ru and 4 Al, 0.0 Å deep: 71.71", "Al bonded to 8 Ru and 6 Al, 2.1 Å deep: 71.68", "Ru bonded to 8 Al and 6 Ru, 2.1 Å deep: 278.81"], "structure": {"about": "In Å, with z along the outward normal. The atoms with lines are numbered, and the rest of the species and the slab's nearest atoms follow.", "cell_ang": [[11.907, 0.0, 0.0], [-5.954, 8.42, 0.0], [0.0, 0.0, 21.0]], "atoms": ["W1 0.00 0.00 0.00", "Cl2 -1.97 1.81 -0.07", "O3 0.80 1.47 -0.66", "Cl4 -1.82 -1.56 0.35", "Cl5 1.88 -1.31 0.33", "Cl6 -0.07 0.36 2.30", "Ru7 1.65 -1.22 -2.06", "Al8 0.12 0.93 -2.46", "Ru9 -1.44 3.09 -2.21", "Ru10 1.53 3.02 -2.17", "Ru 1.62 0.92 -4.35", "Ru -1.41 0.93 -4.33", "Ru -1.34 -1.14 -2.00", "Al -2.87 5.11 -2.30", "Al -2.88 0.92 -2.22", "Al -2.86 3.06 -4.33", "Al 0.11 5.15 -2.25", "Al 3.08 5.06 -2.27", "Al 0.11 3.06 -4.31", "Al 0.10 -3.27 -2.29", "Al 3.12 0.93 -2.31", "Al 3.07 3.05 -4.31", "Al 3.09 -1.17 -4.32", "Al 0.10 -1.17 -4.29", "Ru 4.56 -1.19 -2.25", "Ru -1.37 5.15 -4.34", "Ru -4.40 3.04 -2.27", "Ru 1.60 5.14 -4.33", "Ru 1.59 -3.26 -4.34", "Ru 4.61 2.99 -2.25"]}, "run_times": ["the ground state of a slab in VASP, in PBEsol and then RPBE and then r²SCAN (70 atoms): 1,820 s on 16 vCPUs (AMD EPYC).", "a core hole of a slab in VASP, in PBEsol and then RPBE and then r²SCAN, 10 runs (70 atoms): 1,105 to 2,276 s each on 16 vCPUs (AMD EPYC, Intel Xeon)."]}